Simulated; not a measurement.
{"formula": "Tm2MoO6", "space_group": "C2/c", "property": "Bader charges", "method": {"name": "r²SCAN, with Bader's analysis of the density", "program": "our DFT code", "known_error": "In our tests on ten compounds of lanthanides with 4f in the core, our DFT code's charge on the lanthanide was 0.03 to 0.08 e higher than VASP's, and no other element's differed by more."}, "notes": ["Sites are numbered by element in the order of the structure's list, and are given only where an element's atoms differ by 0.05 e or more.", "A Bader charge is not an oxidation state: in a salt it's usually smaller, and in an alloy it also counts how the atoms share the space.", "Our own script averages the atoms' charges, and gives any maximum of the density on a bond between two like atoms of a non-metal or metalloid to those atoms.", "The remaining notes are on the crystal's structure and ground state.", "Tm is calculated as trivalent, with its 4f electrons held in the core, so their moment and levels are left out. Its PAW file is pslibrary's, regenerated with an added f projector that was set by agreement with VASP.", "Tm's empty 4f level may really lie below the conduction band, and narrow the gap.", "The gap in r²SCAN is usually too narrow, unless a real 4f level lies inside it."], "structure": {"cell": {"a": 16.176, "b": 10.855, "c": 5.262, "beta": 108.46}, "sites": [["Tm", "4e", 0, 0.1061, 0.25], ["Tm", "4e", 0, 0.6371, 0.25], ["Tm", "8f", 0.1666, 0.1163, 0.877], ["Mo", "8f", 0.1549, 0.3602, 0.4374], ["O", "8f", 0.0713, 0.2343, 0.5812], ["O", "8f", 0.0794, 0.4699, 0.4875], ["O", "8f", 0.0911, 0.0193, 0.0787], ["O", "8f", 0.1057, 0.2798, 0.1258], ["O", "8f", 0.2286, 0.2956, 0.7444], ["O", "8f", 0.2378, 0.4492, 0.362]], "relaxed_in": "r²SCAN", "starting_structure": "a measured one from the Crystallography Open Database"}, "values": {"mean_charges_e": {"Tm": 2.24, "Mo": 2.81, "O": -1.22}, "charges_of_unlike_sites_e": {"O1": -1.38, "O2": -1.11, "O3": -1.4, "O4": -1.13, "O5": -1.15, "O6": -1.12}, "mean_basin_volumes_Å3": {"Tm": 12.0, "Mo": 9.2, "O": 12.7}}, "ground_state": {"method": "r²SCAN", "program": "our DFT code", "energy_above_hull_meV_per_atom": 0, "magnetic_order_without_4f_moments": "none"}, "run_times": {"this_property": ["Our DFT code, r²SCAN single point with Bader charges (36 atoms, 105 k-points): 34 s on 16 vCPUs (AMD EPYC)."]}}